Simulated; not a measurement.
{"formula": "BP", "space_group": "F-43m", "property": "the electronic and static permittivities, Born charges and optical vibrations at Γ", "method": {"name": "the dielectric response, starting from the crystal as relaxed in B3LYP", "program": "our DFT code", "run_in": "B3LYP", "by_quantity": ["birefringence: B3LYP, of the electrons alone, at long wavelengths; in size", "refractive index: B3LYP, of the electrons alone, at long wavelengths"], "in_general": "Perturbation theory gives the electronic permittivity and, except in most magnets, the Born charges. Where it can't take the ground state's functional, another stands in. Harmonic vibrations give the ions' part. Against measurements, r²SCAN's electronic permittivity was typically 5% off (HSE06's 2%), at worst 31% high or 66% low, and the top frequency 3%. Across 120 crystals, r²SCAN's static permittivity was typically 4% off below 20, and 21% above. Our DFT code gives the electrons' response and force constants. A repeat uses VASP. Our own scripts take slopes where runs give only forces or Berry phases, impose symmetry and sum rules, find the modes, and apply Gonze and Lee's formulas."}, "caution": "Some of these results are doubtful; see the notes after them.", "structure": {"cell": {"a": 4.562}, "sites": [["B", "4a", 0, 0, 0], ["P", "4c", 0.25, 0.25, 0.25]], "relaxed_in": "B3LYP", "starting_structure": "a measured one from the Crystallography Open Database"}, "values": {"electronic_permittivity": 8.13, "static_permittivity": 8.2, "refractive_index": 2.851, "birefringence": 0, "lowest_optical_vibration_at_Γ_in_cm⁻¹": 820, "highest_vibration_at_Γ_without_the_longitudinal_shift_in_cm⁻¹": 820, "highest_vibration_at_Γ_with_the_longitudinal_shift_in_cm⁻¹": 822}, "notes_on_the_results": {"notes": ["Our DFT code calculated the response to a field and the vibrations at Γ by perturbation theory in B3LYP, for the relaxed crystal. The field's k-mesh was a little too coarse. So the response is corrected by two thirds of the change that r²SCAN shows from that mesh to a converged one, since HSE06's electronic permittivity changed by about that share in our tests. Uncorrected, its mean is 7.97.", "Electronic permittivity ε∞, with the ions held: 8.13. Well below the gap and above the vibrations, the mean gives a refractive index of 2.851.", "Born charges in e, as means over directions: B −0.37, P +0.37.", "Static permittivity, with the ions free and the cell held: 8.18. The ions' part comes from the vibration at 820 cm⁻¹, whose kinetic energy is 74% B and 26% P.", "Optical vibrations at Γ, without the longitudinal shift, in cm⁻¹: 820* (×3). Those marked * are infrared-active. With the field that a long polar wave brings, the highest frequency in any direction is 822 cm⁻¹."], "on_the_method": {"caveats": ["Our DFT code calculated the response to a field and the vibrations at Γ by perturbation theory in B3LYP, for the relaxed crystal. The field's k-mesh was a little too coarse. So the response is corrected by two thirds of the change that r²SCAN shows from that mesh to a converged one, since HSE06's electronic permittivity changed by about that share in our tests."]}}, "run_times": {"this_calculation": ["Our DFT code, B3LYP DFPT Γ-point phonons with their ground state (2 atoms, 7×7×7 k-mesh): 12 s on 16 vCPUs (Intel Xeon).", "Our DFT code, B3LYP single point (2 atoms, 5×5×5 k-mesh): 2 s on 16 vCPUs (Intel Xeon).", "Our DFT code, B3LYP DFPT permittivity and Born charges with their ground state, 2 runs (2 atoms): 3 s (5×5×5 k-mesh) and 5 s (7×7×7 k-mesh) on 16 vCPUs (Intel Xeon).", "Our DFT code, r²SCAN DFPT permittivity and Born charges with their ground state, 2 runs (2 atoms, 7×7×7 k-mesh): 2 s and 7 s (8×8×8 k-mesh for the field's response in a reduced basis) on 4 vCPUs (Intel Xeon).", "Together these used 6.5 vCPU-minutes."]}}